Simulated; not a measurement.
{"formula": "Ni4(PO4)3", "space_group": "I-42d", "property": "relaxed structure and formation energy", "method": {"name": "r²SCAN+U (U = 2.4 eV on Ni)", "program": "dft", "known_error": "On oxides and halides with a U in our tests, it missed measured formation enthalpies by 0.03 eV per atom and volumes by 1% on average. Its competing phases and elements may have used any of our builds. Put on one zero, their energies agreed within 0.13 meV per atom in nine of ten, but about one magnetic run in fifty ended in another state."}, "notes": ["A learned potential took the relaxation's first steps, and DFT finished it. No distortion of lower symmetry was looked for, except any that an order of spins or orbitals brings, so the crystal may be unstable against one.", "The hull is built from a list of measured and predicted phases of these elements, in the same method. Most of those were relaxed by a learned potential and then loosely by DFT, which in a few left the potential's cell as it was.", "The energies of the metals with a U, and of O₂, F₂ and Cl₂, each have a shift that is fitted to measured formation enthalpies.", "The states at the Fermi level are averaged over about 0.1 eV.", "A label such as Ni1 counts that element's sites, in the structure's order.", "The formation energy is relative to Ni's fitted energy, black P (measured enthalpies usually start from red P or else from white P, which lies higher) and O₂'s fitted energy.", "r²SCAN+U can choose the wrong magnetic order, or give one to a crystal that really has none."], "caution": "Some of these results are doubtful; see the notes after them.", "structure": {"cell": {"a": 6.55, "c": 18.089}, "sites": [["Ni", "8c", 0, 0, 0.2265], ["Ni", "8d", 0.255, 0.25, 0.125], ["P", "4a", 0, 0, 0], ["P", "8d", 0.6507, 0.25, 0.125], ["O", "16e", 0.0027, 0.2046, 0.6891], ["O", "16e", 0.06, 0.1949, 0.043], ["O", "16e", 0.0608, 0.2242, 0.8543]], "relaxed_in": "r²SCAN+U (U = 2.4 eV on Ni)", "before_relaxation": {"source": "a calculated one from the Materials Project", "space_group": "I-42d", "cell": {"a": 6.608, "c": 18.37}, "sites": [["Ni", "8c", 0, 0, 0.227], ["Ni", "8d", 0.2532, 0.25, 0.125], ["P", "4a", 0, 0, 0], ["P", "8d", 0.6501, 0.25, 0.125], ["O", "16e", 0.0015, 0.2051, 0.6888], ["O", "16e", 0.0569, 0.1946, 0.0429], ["O", "16e", 0.0608, 0.2245, 0.8541]]}}, "values": {"formation_energy_eV_per_atom": -1.932, "energy_above_hull_meV_per_atom": 42, "band_gap_eV": 0.0, "states_at_fermi_level_per_eV_per_atom": 0.36, "unenhanced_sommerfeld_coefficient_mJ_per_K2_per_mol_of_atoms": 0.84, "density_g_per_cm3": 4.45, "volume_Å3_per_atom": 10.21, "magnetic_order": "ferromagnetic", "kind_of_order_is_decided_in_this_method": false, "net_moment_μB_per_formula_unit": 7.0, "dimensions_of_bonding": 3, "is_polar": false, "nearest_neighbours_Å": {"P–O": 1.53, "Ni–O": 1.99}, "neighbours": {"Ni1": "6 O (2 at 2.03, 2 at 2.07 and 2 at 2.11 Å) [NiO₆ octahedron, angles 80 to 104°]", "Ni2": "6 O (4 at 1.99 and 2 at 2.08 Å) [NiO₆ octahedron, angles 74 to 100°]", "P1 and P2": "4 O at 1.53 to 1.56 Å", "O1, O2 and O3": "1 P at 1.53 to 1.56 Å and 2 Ni at 1.99 to 2.11 Å"}, "shortest_distances_of_other_pairs_Å": {"Ni–Ni": 2.97}, "lowest_mixture_of_other_formulas": [{"formula": "Ni3(PO4)2", "space_group": "P2_1/c", "share_of_atoms": 0.684, "formation_energy_eV_per_atom": -1.996, "structure_is_from": "the Materials Project"}, {"formula": "Ni2P2O7", "space_group": "P2_1/c", "share_of_atoms": 0.289, "formation_energy_eV_per_atom": -2.1, "structure_is_from": "the Materials Project"}, {"formula": "O2", "share_of_atoms": 0.026}], "energy_above_that_mixture_meV_per_atom": 42}, "notes_on_the_results": {"notes": ["Through its 6 O, Ni1 shares edges with 2 Ni, and corners with 2 Ni (Ni–O–Ni 123°) and 6 P. Through its 6 O, Ni2 shares edges with 2 Ni and 1 P, and corners with 2 Ni (Ni–O–Ni 123°) and 4 P. Through its 4 O, P1 shares corners with 8 Ni. Through its 4 O, P2 shares an edge with 1 Ni, and corners with 6 Ni.", "No other structure of this formula was found to lie lower.", "The magnetic order is undecided, since the lowest states are too close to rank with confidence.", "Occupations of the d shells' natural orbitals, out of 1 for each spin, with U = 2.4 eV on Ni: Ni1, majority 1.00 × 3, 0.99, 0.98 and minority 1.00 × 3, 0.12 × 2; Ni2, majority 1.00 × 3, 0.99, 0.90 and minority 1.00 × 3, 0.18, 0.13.", "The electrons with a U may settle in several states, and this is the lowest that a search found in this cell.", "Its Fermi level lies about 0.2 eV below a gap of about 3.4 eV, with 2 holes between them for every 38 atoms.", "The crystal comes out as a metal with its U, which suits insulators: a U favours moments, and an order of charges or orbitals that would open a gap can be missed."]}, "run_times": {"relaxation_and_ground_state": ["The learned potential PET-OMat, first guess at the structure, which DFT may not use (38 atoms): 9 s on 4 vCPUs (Intel Xeon).", "r²SCAN+U single point, 17 runs (38 atoms): from 19 s (16 k-points, spin-polarised, light settings) to 9.4 min (256 k-points, spin-polarised) on 4 vCPUs, summing to 34 min.", "r²SCAN+U single point (38 atoms, 243 k-points, spin-polarised): 5 s on one H100 GPU.", "r²SCAN+U single point (38 atoms, 256 k-points, spin-polarised): 61 s on 16 vCPUs (AMD EPYC).", "r²SCAN+U search for the lowest filling of the orbitals, 2 runs (38 atoms, 9 k-points, spin-polarised, light settings): 62 to 83 s each on 4 vCPUs.", "r²SCAN+U relaxation (38 atoms, 100 k-points, spin-polarised, 6 steps): 2.5 min on 4 vCPUs (AMD EPYC 9R45).", "r²SCAN+U relaxation (38 atoms, 100 k-points, spin-polarised, 9 steps): 2.5 min on 16 vCPUs (AMD EPYC).", "r²SCAN+U relaxation (38 atoms, 100 k-points, spin-polarised, 4 steps): 6 s on one H100 GPU.", "r²SCAN+U single point, 4 runs (spin-polarised): from 15 s (38 atoms, 72 k-points, light settings) to 4.9 min (76 atoms, 128 k-points) on 16 vCPUs (AMD EPYC), summing to 6.7 min.", "r²SCAN+U relaxation (76 atoms, 48 k-points, spin-polarised, 13 steps): 10 min on 16 vCPUs (AMD EPYC).", "r²SCAN+U single point with band energies (38 atoms, 256 k-points, bands at 65 k-points, spin-polarised): 7 s on one H100 GPU.", "r²SCAN+U single point with band energies (38 atoms, 256 k-points, bands at 30 k-points, spin-polarised): 4.3 min on 4 vCPUs (Intel Xeon 6975P-C).", "Together these used 8.4 vCPU-hours and 17 s of an H100."]}}